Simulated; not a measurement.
{"formula": "CaPd6Au5", "space_group": "Immm", "property": "Mössbauer parameters", "of": {"nucleus": "197Au"}, "method": {"name": "r²SCAN", "program": "dft", "known_error": "Those of linear gold(I) were 11 to 38% too small, and those of square-planar gold(III) up to 1.9 mm/s off, most of all where the measured one is near zero."}, "notes": ["Spin–orbit coupling is left out, which can move the gradients at and beside Au. In our tests it moved some heavy elements' by next to nothing, and Bi's in Bi₂Se₃ by over half."], "caution": "Some of these results are doubtful; see the notes after them.", "structure": {"cell": {"a": 4.288, "b": 7.359, "c": 12.735}, "sites": [["Ca", "2a", 0, 0, 0], ["Pd", "4h", 0, 0.2362, 0.5], ["Pd", "8l", 0, 0.257, 0.1698], ["Au", "2d", 0.5, 0, 0.5], ["Au", "4i", 0, 0, 0.3296], ["Au", "4j", 0.5, 0, 0.1622]], "relaxed_in": "r²SCAN", "starting_structure": "a calculated one from the Alexandria database"}, "values": {"sites": {"Au1": {"isomer_shift_mm_per_s": null, "quadrupole_splitting_mm_per_s": -0.17, "Vzz_1e21_V_per_m2": -1.61, "asymmetry": 0.08, "Vzz_axis": "along a"}, "Au2": {"isomer_shift_mm_per_s": null, "quadrupole_splitting_mm_per_s": -0.09, "Vzz_1e21_V_per_m2": -0.83, "asymmetry": 0.58, "Vzz_axis": "along b"}, "Au3": {"isomer_shift_mm_per_s": null, "quadrupole_splitting_mm_per_s": -0.66, "Vzz_1e21_V_per_m2": -6.14, "asymmetry": 0.32, "Vzz_axis": "along b"}}}, "ground_state": {"method": "r²SCAN", "program": "dft", "energy_above_hull_meV_per_atom": 18, "magnetic_order": "none"}, "notes_on_the_results": {"notes": ["The parameters are for atoms at rest. Velocities are for the γ ray of 77.3 keV. The splitting has the sign of eQVzz, for the ground level's tabulated quadrupole moment Q of +547 mb (Stone, IAEA, INDC(NDS)-0833, 2021). A site's number counts its element's sites in the structure's order.", "At Au1 the isomer shift comes out as +0.92 mm/s.", "At Au2 the isomer shift comes out as +0.86 mm/s.", "At Au2, a coarser mesh of k-points changes the quadrupole splitting by 0.02 mm/s.", "At Au3 the isomer shift comes out as +1.89 mm/s.", "By Löwdin's projections in the DFT code, Au1's d orbitals hold 9.74 electrons, and dxy + dx²−y² − (dxz + dyz)/2 − dz² is −0.02, with z along the axis of Vzz; Au2's d orbitals hold 9.73 electrons, and dxy + dx²−y² − (dxz + dyz)/2 − dz² is +0.01, with z along the axis of Vzz; Au3's d orbitals hold 9.72 electrons, and dxy + dx²−y² − (dxz + dyz)/2 − dz² is −0.01, with z along the axis of Vzz. These counts move charge from anions to cations, so they compare only between sites with like neighbours, and to about 0.03 electron. A positive imbalance makes Vzz more positive, but uneven p orbitals, which aren't counted, often outweigh it.", "The isomer shift is against a source in Pt, from the density at the nucleus by a straight line that is fitted to the measured shifts of 12 sites. It misses those by nearly a fifth of their range, so the shift isn't given as a value."]}, "run_times": {"this_property": ["r²SCAN single point with electric field gradients (12 atoms, 960 k-points): 2.3 min on 4 vCPUs (Intel Xeon).", "r²SCAN single point with electric field gradients on a coarser k-mesh as a check (12 atoms, 480 k-points): 29 s on 4 vCPUs (Intel Xeon).", "r²SCAN single point (12 atoms, 480 k-points): 23 s on 16 vCPUs (AMD EPYC).", "Together these used 17 vCPU-minutes."]}}